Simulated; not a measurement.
{"formula": "Rb3Zn2F9", "space_group": "R-3c", "property": "magnetic ground state among collinear orders", "method": {"name": "r²SCAN", "program": "dft", "known_error": "On oxides and halides that come out as metals without a U in our tests, it told rightly whether a magnet has a net moment or is an antiferromagnet in 25 of 44, and gave moments to 32 of 38 that have no magnetic order. Its competing phases and elements may have used any of our builds. Put on one zero, their energies agreed within 0.13 meV per atom in nine of ten, but about one magnetic run in fifty ended in another state."}, "notes": ["The moments are spins alone, and a site's is that within a sphere whose radius is about 0.4 of its atom's shortest bond.", "A label such as F1 counts that element's sites, in the structure's order.", "Without a U, r²SCAN can turn an insulating oxide or halide with moments into a metal.", "r²SCAN can give a metal moments that are too large, or that the real one lacks, and can choose the wrong order."], "caution": "Some of these results are doubtful; see the notes after them.", "values": {"magnetic_order": "ferromagnetic", "kind_of_order_is_decided_in_this_method": true, "net_moment_μB_per_formula_unit": 2.0, "magnetisation_T": 0.11, "site_moments_μB": {"Zn": 0.25, "F1": 0.15, "F2": 0.17}, "spin_polarisation_at_fermi_level_percent": -100, "whole_band_gap_of_the_insulating_spin_eV": 7.53, "list_of_orders": [{"order": "parallel spins", "energy_meV_per_magnetic_atom": 0}, {"order": "spins opposed in none of the Zn–Zn pairs at 2.81 Å, all at 4.40 Å and all at 5.95 Å", "energy_meV_per_magnetic_atom": 5.9}, {"order": "spins opposed in none of the Zn–Zn pairs at 2.81 Å, none at 4.40 Å and 2/3 at 5.95 Å", "energy_meV_per_magnetic_atom": 12.0}, {"order": "spins opposed in none of the Zn–Zn pairs at 2.81 Å, all at 4.40 Å and 1/3 at 5.95 Å", "energy_meV_per_magnetic_atom": 12.7}, {"order": "spins opposed in all of the Zn–Zn pairs at 2.81 Å, none at 4.40 Å and 2/3 at 5.95 Å", "energy_meV_per_magnetic_atom": 42}]}, "structure": {"cell": {"a": 10.284, "c": 14.43}, "sites": [["Rb", "18e", 0.3416, 0, 0.25], ["Zn", "12c", 0, 0, 0.1525], ["F", "18e", 0.8576, 0, 0.25], ["F", "36f", 0.0012, 0.1627, 0.4078]], "relaxed_in": "r²SCAN", "starting_structure": "a calculated one from the Alexandria database"}, "ground_state": {"method": "r²SCAN", "program": "dft", "energy_above_hull_meV_per_atom": 42}, "notes_on_the_results": {"notes": ["By their coarse meshes of k-points, the list's energies can be several meV off.", "The polarisation is averaged over about 0.1 eV, and is negative since it favours the minority spin.", "This is the lowest state found from 15 collinear starts. The list's distances and energies, per Zn, are from rougher runs with fewer k-points, on the structure relaxed from parallel spins. With the full k-points, and relaxed only where that promised a gain, the best other state lies 5.7 meV per Zn higher. The list leaves out further states, from +42 up.", "The Zn ions lie on a symmetry axis and, by a rough count from the net moment, may have their d level partly filled. Uniform strains that split it led to no clearly lower state, but no run started from a Jahn–Teller distortion that alternates from ion to ion. So r²SCAN could have missed a gap that needs such a distortion, or an order of the orbitals or charges.", "The ground state's Fermi level lies about 0.1 eV below a gap of about 6.7 eV, with 4 holes between them for every 28 atoms. It is a half-metal, with its gap in the majority spin."]}}